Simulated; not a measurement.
{"formula": "KCuGa2Cl8", "space_group": "P-3", "property": "spin–orbit splittings at the band edges", "method": {"name": "r²SCAN with spin–orbit coupling", "program": "dft", "known_error": "In our tests on 11 semiconductors with no atom heavier than tellurium, r²SCAN's split-off energies were typically 5% under the measured ones (in Carrier and Wei, arXiv:cond-mat/0403409), while its gaps are usually too narrow, and its spin splittings have had only one test against measurement (Sakano et al., arXiv:1205.3005)."}, "notes": ["The bands, and so the gap, were made self-consistent with spin–orbit coupling, with no atom moved.", "The crystal has an inversion, which with time reversal keeps every level twofold, so no band's spins are split.", "The remaining notes are on the crystal's structure and ground state.", "r²SCAN binds monovalent Cu in halides too weakly against divalent Cu and the metal, by 0.3 to 0.5 eV for each Cu atom in our tests against measurement. So it makes the real CuCl, CuBr and CuI unstable, and halides with less Cu too stable.", "r²SCAN+rVV10 puts Cu's and Ag's filled d levels too high, so such a compound's gap is typically 1 to 2 eV too narrow, and can close."], "structure": {"cell": {"a": 6.203, "c": 8.775}, "sites": [["K", "1a", 0, 0, 0], ["Cu", "1b", 0, 0, 0.5], ["Ga", "2d", "1/3", "2/3", 0.2556], ["Cl", "2d", "1/3", "2/3", 0.0066], ["Cl", "6g", 0.0015, 0.3238, 0.3296]], "relaxed_in": "r²SCAN+rVV10", "starting_structure": "a calculated one from the Alexandria database"}, "values": {"r²SCAN_gap_without_the_coupling_eV": 2.13, "r²SCAN_gap_with_the_coupling_eV": 2.11, "valence_top_at": "M", "conduction_bottom_at": "Γ", "valence_spin_splitting_meV": 0, "valence_spin_splitting_coefficient_α_eV_Å": 0, "conduction_spin_splitting_meV": 0, "conduction_spin_splitting_coefficient_α_eV_Å": 0}, "ground_state": {"method": "r²SCAN+rVV10", "program": "dft", "energy_above_hull_meV_per_atom": 28, "magnetic_order": "none"}, "notes_on_the_results": {"notes": ["Without the coupling, neither edge is a threefold level that lies clear of the other bands, so no split-off energy is given."]}, "run_times": {"this_property": ["r²SCAN single point, 2 runs (12 atoms): 11 s (36 k-points) and 15 s (144 k-points) on 4 vCPUs (Intel Xeon).", "r²SCAN single point with band energies, 2 runs (12 atoms, 36 k-points): 11 s (bands at 10 k-points) and 20 s (bands at 38 k-points) on 4 vCPUs (Intel Xeon).", "r²SCAN+SOC single point with band energies (12 atoms, 36 k-points, with a search for the band edges over many further k-points): 20 s on 16 vCPUs (Intel Xeon).", "Together these used 9.1 vCPU-minutes."]}}